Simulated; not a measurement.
{"formula": "Sc5Ge3", "space_group": "P6_3/mcm", "property": "surface energy and work function", "of": {"face": "(0 0 0 1)", "termination": "half a plane of Sc, with Sc3Ge3 at 1.48 Å beneath it as cut"}, "method": {"name": "r²SCAN on a slab", "program": "dft", "known_error": "In our r²SCAN tests, work functions were 0.2 eV too low on average and up to 0.7 (37 faces of 16 crystals), and five elements' mean surface energies within 21% of measurement; compounds' are untested."}, "notes": ["The surface stress is rough: in our test on one face of a metal, it went from 0.8 to 1.9 N/m with the mesh and the thickness.", "The cut leaves half of one plane on each side, and a face that ends in a whole plane can have very different values.", "The cut breaks 25.7 Sc–Sc (2.95 to 3.52 Å) and 22.0 Sc–Ge (2.85 to 3.19 Å) bonds per nm², for the two new faces together.", "The slab is bare and stoichiometric. A learned potential (PET-OMat) chose its cut and starting positions, from which r²SCAN relaxed it. A reconstruction may have been missed, and no other thickness was tried."], "structure": {"cell": {"a": 7.936, "c": 5.902}, "sites": [["Sc", "4d", "1/3", "2/3", 0], ["Sc", "6g", 0.2412, 0, 0.25], ["Ge", "6g", 0.6072, 0, 0.25]], "relaxed_in": "r²SCAN", "starting_structure": "a calculated one from the Materials Project", "slab": {"atoms": 32, "thickness_A": 11.8, "surface_cell": {"a": 7.94, "b": 7.94, "gamma": 120.0}}}, "values": {"surface_energy_J_per_m2": 1.36, "work_function_eV": 2.63, "tensile_surface_stress_averaged_over_directions_N_per_m": 0.1, "outer_atoms_move_out_from_slab_middle_A": {"Sc": -0.14}}, "ground_state": {"method": "r²SCAN", "program": "dft", "energy_above_hull_meV_per_atom": 0, "magnetic_order": "none"}, "notes_on_the_results": {"notes": ["Another cut of this face gives 1.4 J/m², as the mean of its two sides."]}, "run_times": {"this_property": ["The learned potential PET-OMat, first guess at the structure, which DFT may not use (16 atoms): 13 s on 4 vCPUs (AMD EPYC).", "The learned potential PET-OMat, screening and relaxations of candidate slabs, 3 runs (at most 112 atoms): from 52 s (1 face) to 2.5 min (12 faces) on 16 vCPUs, summing to 4.6 min.", "r²SCAN relaxation in a fixed cell, 5 runs (cell with vacuum): from 57 s (32 atoms, 25 k-points, 4 steps) to 13 min (48 atoms, 20 k-points, 6 steps) on 16 vCPUs, summing to 27 min.", "r²SCAN single point, 8 runs: from 7 s (16 atoms, 539 k-points) to 4.0 min (48 atoms, 42 k-points, cell with vacuum) on 16 vCPUs, summing to 13 min.", "Together these used 12 vCPU-hours.", "These runs were for 5 cuts of its faces together."]}}